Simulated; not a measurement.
{"formula": "VO2", "space_group": "P4_2/mnm", "property": "a calculation that gave no result", "of": {"calculation": "a search for hops in a learned potential", "settings": {"ion": "O", "by": "interstitial"}}, "method": {"name": "a search for hops in a learned potential, for the crystal as relaxed in r²SCAN+U (U = 1 eV on V)", "program": "UPET 0.3.1, and the DFT code"}, "notes": ["The remaining notes are on the crystal's structure and ground state.", "A measured crystal that otherwise matches it is reported with a distortion to a lower symmetry, which the calculated one lacks.", "r²SCAN+U can choose the wrong magnetic order, or give one to a crystal that really has none.", "A U can give moments to a compound with one d electron that really has none, as it does the metal SrVO₃, and VO₂, whose ions really pair."], "structure": {"cell": {"a": 4.44, "c": 2.991}, "sites": [["V", "2a", 0, 0, 0], ["O", "4f", 0.2982, 0.2982, 0]], "relaxed_in": "r²SCAN+U (U = 1 eV on V)", "starting_structure": "a calculated one from the Materials Project"}, "ground_state": {"method": "r²SCAN+U", "program": "dft", "energy_above_hull_meV_per_atom": 0, "magnetic_order": "ferromagnetic"}, "notes_on_the_results": {"notes": ["No barrier is given for interstitial O, since the search in the learned potential failed to reach the saddle of a hop that may decide the barrier. So DFT had no sound path to calculate. The search ran in the learned potential PET-OMat, in a supercell of 48 atoms that repeats every 8.7 Å, with the crystal's lattice held. The interstitial and its saddles were then relaxed again in a cell of 288 atoms (14.9 Å), whose energies are given. The potential has no notion of charge. The interstitial is at (0.18, 0.41, 0.00), with 3 V at 2.09 Å and 1 O at 1.44 Å. Energies are counted from the interstitial's lowest form. The lowest hops are one of 2.42 Å, with its saddle at 0.92 eV; one of 2.68 Å along ⟨210⟩, at 1.20 eV. Of 19 candidate hops, 2 were followed to a saddle. As the potential relaxes them, without DFT, the hops that it followed to a saddle cross the crystal in the bc plane at 0.92 eV, which is at best an upper limit. That figure doesn't count as a value. Halfway along, and roughly relaxed by the potential in the smaller cell, one hop whose saddle wasn't reached lies at 0.48 eV. The search broke down there, so that is no result. Every barrier, place, length and energy here, but the perfect crystal's, comes from structures that the learned potential relaxed and DFT didn't. Fixed settings of the search for hops, unless a run says otherwise: BFGS relaxes the defect's forms to 0.015 eV/Å or for 150 steps, whichever comes first. A band starts with 5 to 9 images between its ends, and has springs of 1 eV/Å² and the improved tangent. FIRE moves it to 0.3 eV/Å or for 25 steps, and then, with its top image climbing and looser limits for the others, to 0.04 eV/Å or for 80 steps. A band that passes a resting place is split there. A top image that hasn't settled is then moved on its own, by BFGS. A hop is given up if its ends relax to other places, if over 0.12 eV/Å is left on its top image, or if an atom jumps over 2.2 Å between images. In a larger cell BFGS relaxes each form and saddle to 0.01 eV/Å or for 110 steps, with a saddle kept from moving along its band. Any band still running 120 minutes into the search is stopped, and so is any relaxation at 180 minutes. Within one search, any second potential only recalculates the energies, with no atom moved, and its figures aren't given here."]}, "run_times": {"this_calculation": ["The learned potential PET-OMat, relaxations and nudged elastic bands for an interstitial's hops (49 atoms, at least 2 paths, minima and saddles relaxed again with 289 atoms): 7.6 min on 16 vCPUs (Intel Xeon)."]}}